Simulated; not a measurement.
{"material": "amorphous Ta₀.₇La₀.₃O₂.₂ on monolayer WSe₂", "family": "amorphous insulators on monolayer channels", "design": {"channel": "WSe2", "host": "Ta", "guest": "La", "share": 0.3, "nitrogen": 0}, "what": "one cell of amorphous Ta₀.₇La₀.₃O₂.₂", "formula": "La9Ta21O66", "method": "Quenched from the melt with the learned potential PET-MAD, which also gave the vibrations, and relaxed with its cell in r²SCAN (our DFT code). The gap with vibrations is from one snapshot, so its difference from the gap at rest is noisy. A gap is at Γ. It passes over one filled level for every 20 anions, and up to as many empty ones that are spread over fewer than ten atoms. The optical permittivity is from r²SCAN in VASP.", "check_against_measurements": {"summary": "This method failed its check, against 20 barriers for holes by photoemission on MoS₂ and WS₂ of one or more layers. A change of insulator was 1.31 eV off (root mean square), where 0.5 was allowed and predicting no change gives 1.28. The values were 1.0 eV off, and the worst, one each of TiO₂ and ZnO, 2.5 eV. Three changes of channel on silica were 0.95 eV off, against 0.57. Six conduction edges by internal photoemission were from 0.4 eV too low to 1.4 eV too high. These figures are from before hydrogen was tethered to the anions in the melt. The channel's gap, which the barrier for electrons subtracts, is unchecked, as are the density, the permittivity and the bonds.", "properties": {}}, "caveats": ["By our own rule, a cell is partly crystallised if its cations' strongest Bragg peak is over half a perfect crystal's. Glassy ones have 0.15 to 0.4 of it, and some lie between.", "The hybrid's gaps of these glasses can miss those of real films by about 2 eV either way. Silica's is 9.9 eV against a measured 8.9 (Afanas'ev and Stesmans, 2000)."], "quench_ps": 14.1, "partly_crystallised": false, "density_g_cm3": 7.383, "optical_permittivity_zz": 4.192, "gap_ev": {"r2scan": 4.041, "hse06": 5.119, "dielectric_dependent_pbe0": 5.782, "dielectric_dependent_pbe0_with_vibrations": 5.364}, "cations": {"La": {"anions_around": 7.556, "median_bond_angstrom": 2.489}, "Ta": {"anions_around": 5.762, "median_bond_angstrom": 1.976}}, "largest_force_left_ev_angstrom": 0.016, "structure_from_learned_potential": {"lattice_angstrom": [[11.104, 0.0, 0.0], [0.0, 11.104, 0.0], [0.0, 0.0, 11.104]], "sites_fractional": [["O", 0.1515, 0.1759, 0.2281], ["O", 0.3811, 0.1367, 0.2841], ["La", 0.3938, 0.5306, 0.8273], ["La", 0.7863, 0.2902, 0.4589], ["O", 0.5387, 0.6573, 0.7196], ["O", 0.7447, 0.618, 0.8429], ["O", 0.6887, 0.9071, 0.6201], ["O", 0.4386, 0.9214, 0.1351], ["Ta", 0.3147, 0.2228, 0.9383], ["La", 0.3215, 0.344, 0.2385], ["O", 0.7948, 0.3382, 0.8376], ["Ta", 0.9896, 0.2834, 0.2411], ["O", 0.3429, 0.4753, 0.4142], ["La", 0.5327, 0.0443, 0.6779], ["O", 0.1908, 0.6721, 0.4702], ["O", 0.0785, 0.9266, 0.8488], ["Ta", 0.1457, 0.7532, 0.1785], ["O", 0.6704, 0.4769, 0.3673], ["O", 0.132, 0.4258, 0.3096], ["O", 0.313, 0.6479, 0.6727], ["Ta", 0.2376, 0.972, 0.7865], ["O", 0.5892, 0.9753, 0.2927], ["O", 0.7312, 0.3227, 0.0582], ["Ta", 0.1762, 0.4992, 0.4565], ["Ta", 0.994, 0.8248, 0.7281], ["O", 0.4996, 0.4381, 0.1807], ["La", 0.9676, 0.4569, 0.7084], ["O", 0.2001, 0.3893, 0.5924], ["O", 0.9055, 0.1553, 0.1883], ["O", 0.8642, 0.0994, 0.9276], ["O", 0.5728, 0.7418, 0.2918], ["O", 0.157, 0.8608, 0.6538], ["La", 0.5317, 0.5683, 0.505], ["Ta", 0.6795, 0.743, 0.7255], ["Ta", 0.6581, 0.4142, 0.208], ["O", 0.6397, 0.8128, 0.0617], ["O", 0.7204, 0.6767, 0.5769], ["Ta", 0.7187, 0.8452, 0.2201], ["O", 0.9341, 0.7898, 0.5624], ["O", 0.1634, 0.5995, 0.0813], ["Ta", 0.4876, 0.8366, 0.9776], ["Ta", 0.7279, 0.1802, 0.9565], ["Ta", 0.741, 0.4724, 0.9408], ["Ta", 0.8298, 0.9299, 0.5298], ["O", 0.3265, 0.3246, 0.7932], ["O", 0.3154, 0.7312, 0.2359], ["O", 0.952, 0.998, 0.6442], ["O", 0.9247, 0.5146, 0.9675], ["O", 0.2626, 0.3674, 0.0203], ["O", 0.8329, 0.8297, 0.7993], ["O", 0.0402, 0.6986, 0.2862], ["O", 0.4318, 0.7563, 0.4724], ["O", 0.0662, 0.0021, 0.4214], ["O", 0.9919, 0.2427, 0.4085], ["Ta", 0.2908, 0.7721, 0.5718], ["La", 0.0218, 0.0298, 0.0606], ["O", 0.0477, 0.8076, 0.052], ["O", 0.5871, 0.4328, 0.876], ["Ta", 0.2801, 0.2382, 0.6405], ["O", 0.0043, 0.5117, 0.51], ["O", 0.6388, 0.0814, 0.0608], ["O", 0.0389, 0.3306, 0.078], ["O", 0.5754, 0.868, 0.8308], ["O", 0.3562, 0.1116, 0.7906], ["O", 0.843, 0.0871, 0.4739], ["O", 0.1672, 0.9291, 0.2136], ["O", 0.8552, 0.3896, 0.2657], ["O", 0.4401, 0.6828, 0.9716], ["O", 0.6155, 0.1852, 0.827], ["O", 0.6158, 0.2392, 0.2578], ["O", 0.1569, 0.1174, 0.6863], ["O", 0.4282, 0.1861, 0.0565], ["O", 0.3303, 0.9008, 0.9079], ["O", 0.3612, 0.9138, 0.6659], ["O", 0.1886, 0.1176, 0.9455], ["Ta", 0.526, 0.105, 0.1978], ["Ta", 0.2054, 0.0514, 0.3398], ["O", 0.9508, 0.2582, 0.6289], ["O", 0.6998, 0.54, 0.0908], ["O", 0.8373, 0.9194, 0.1293], ["Ta", 0.4329, 0.8336, 0.2962], ["O", 0.3261, 0.9367, 0.3975], ["Ta", 0.0273, 0.1314, 0.5487], ["Ta", 0.0936, 0.4693, 0.9999], ["O", 0.4163, 0.192, 0.5701], ["La", 0.8598, 0.7379, 0.0002], ["O", 0.1997, 0.1735, 0.48], ["O", 0.7519, 0.4299, 0.6224], ["O", 0.8016, 0.7, 0.2114], ["O", 0.5052, 0.42, 0.6561], ["La", 0.8687, 0.639, 0.4035], ["O", 0.0151, 0.6695, 0.7728], ["O", 0.1347, 0.4611, 0.8415], ["O", 0.6524, 0.213, 0.6025], ["Ta", 0.642, 0.3396, 0.714], ["O", 0.7935, 0.8549, 0.3826]]}, "structure_after_r2scan": {"lattice_angstrom": [[11.08, -0.12, -0.073], [-0.12, 11.108, -0.057], [-0.073, -0.057, 11.16]], "sites_fractional": [["O", 0.1467, 0.1736, 0.2308], ["O", 0.3777, 0.1297, 0.2856], ["La", 0.3895, 0.5353, 0.8175], ["La", 0.7892, 0.2925, 0.4629], ["O", 0.5388, 0.6568, 0.717], ["O", 0.742, 0.6184, 0.8479], ["O", 0.6909, 0.906, 0.6274], ["O", 0.4385, 0.9264, 0.133], ["Ta", 0.317, 0.2271, 0.9388], ["La", 0.3212, 0.3412, 0.239], ["O", 0.7924, 0.3369, 0.8386], ["Ta", 0.9877, 0.2804, 0.2412], ["O", 0.3448, 0.4771, 0.4118], ["La", 0.5363, 0.0428, 0.68], ["O", 0.1909, 0.6725, 0.4579], ["O", 0.086, 0.9269, 0.8467], ["Ta", 0.1438, 0.7557, 0.1739], ["O", 0.6752, 0.4797, 0.3693], ["O", 0.1319, 0.4209, 0.3119], ["O", 0.3153, 0.6495, 0.6559], ["Ta", 0.2428, 0.9729, 0.781], ["O", 0.5842, 0.9739, 0.2953], ["O", 0.7255, 0.3211, 0.0569], ["Ta", 0.1784, 0.4973, 0.4569], ["Ta", 0.9982, 0.8228, 0.7298], ["O", 0.5011, 0.438, 0.1866], ["La", 0.9709, 0.4582, 0.711], ["O", 0.2073, 0.3901, 0.5922], ["O", 0.9023, 0.1544, 0.1787], ["O", 0.8601, 0.097, 0.9265], ["O", 0.567, 0.7403, 0.2893], ["O", 0.1602, 0.8585, 0.652], ["La", 0.5318, 0.5719, 0.5042], ["Ta", 0.682, 0.7424, 0.7304], ["Ta", 0.6601, 0.4129, 0.2108], ["O", 0.6383, 0.8101, 0.0649], ["O", 0.7243, 0.6781, 0.5818], ["Ta", 0.7161, 0.8455, 0.2248], ["O", 0.936, 0.7918, 0.5632], ["O", 0.1648, 0.6012, 0.0812], ["Ta", 0.4886, 0.8389, 0.9781], ["Ta", 0.7253, 0.1771, 0.9577], ["Ta", 0.7399, 0.469, 0.9408], ["Ta", 0.8298, 0.9289, 0.5351], ["O", 0.3289, 0.3276, 0.7946], ["O", 0.3144, 0.7396, 0.2291], ["O", 0.9571, 0.997, 0.6469], ["O", 0.9276, 0.515, 0.9649], ["O", 0.2636, 0.3692, 0.0227], ["O", 0.8403, 0.8244, 0.8039], ["O", 0.0349, 0.6995, 0.2765], ["O", 0.4374, 0.7625, 0.47], ["O", 0.06, 0.0017, 0.4214], ["O", 0.9881, 0.2387, 0.407], ["Ta", 0.2896, 0.7769, 0.56], ["La", 0.0223, 0.0296, 0.0562], ["O", 0.0477, 0.8076, 0.0448], ["O", 0.5848, 0.4341, 0.8723], ["Ta", 0.2851, 0.2383, 0.6413], ["O", 0.0062, 0.5099, 0.5101], ["O", 0.6338, 0.0783, 0.06], ["O", 0.039, 0.334, 0.0825], ["O", 0.5797, 0.867, 0.834], ["O", 0.3579, 0.1162, 0.79], ["O", 0.8412, 0.0868, 0.4829], ["O", 0.1619, 0.9311, 0.2125], ["O", 0.8527, 0.3833, 0.2672], ["O", 0.4346, 0.6866, 0.9661], ["O", 0.6111, 0.1871, 0.8287], ["O", 0.6154, 0.2379, 0.2576], ["O", 0.1602, 0.1168, 0.6848], ["O", 0.427, 0.1895, 0.0622], ["O", 0.3362, 0.9068, 0.9037], ["O", 0.364, 0.9161, 0.6622], ["O", 0.1876, 0.1255, 0.9463], ["Ta", 0.5211, 0.1027, 0.1959], ["Ta", 0.2007, 0.0497, 0.3417], ["O", 0.9552, 0.2596, 0.6285], ["O", 0.7062, 0.5363, 0.0926], ["O", 0.838, 0.9162, 0.1359], ["Ta", 0.4343, 0.8376, 0.2987], ["O", 0.3142, 0.9288, 0.4023], ["Ta", 0.027, 0.1313, 0.5498], ["Ta", 0.0955, 0.4691, 0.0004], ["O", 0.4168, 0.1865, 0.5698], ["La", 0.8544, 0.7326, 0.0116], ["O", 0.1975, 0.1739, 0.4806], ["O", 0.7524, 0.4304, 0.6261], ["O", 0.7938, 0.6995, 0.2187], ["O", 0.5032, 0.4181, 0.6503], ["La", 0.8728, 0.6421, 0.407], ["O", 0.0243, 0.6665, 0.7633], ["O", 0.1375, 0.4588, 0.843], ["O", 0.6519, 0.213, 0.6031], ["Ta", 0.6389, 0.3405, 0.7131], ["O", 0.7878, 0.8556, 0.3877]]}, "run_times": ["r²SCAN and HSE06 on the channel in our DFT code, 2 runs (3 to 12 atoms): 24 to 45 s each on 16 vCPUs (AMD EPYC, Intel Xeon).", "melt, quench and vibrations of the glass with PET-MAD, 6 runs (96 atoms): 793 to 2,011 s each on 4 vCPUs (AMD EPYC, Intel Xeon).", "r²SCAN relaxation of the glass in our DFT code, 6 runs (96 atoms): 142 to 574 s each on 16 vCPUs (AMD EPYC, Intel Xeon).", "levels of the glass in our DFT code, once with HSE06 and twice with dielectric-dependent PBE0, 6 runs (96 atoms): 222 to 411 s each on 16 vCPUs (AMD EPYC, Intel Xeon).", "melt and quench of the film with PET-MAD, 16 runs (127 atoms): 1,519 to 6,025 s each on 4 vCPUs (AMD EPYC).", "relaxation of the sheet on the film with PET-MAD and D3, 16 runs (163 atoms): 320 to 909 s each on 4 vCPUs (AMD EPYC).", "r²SCAN+rVV10 relaxation of the stack in our DFT code, 16 runs (163 atoms): 74 to 170 s each on 16 vCPUs (AMD EPYC, Intel Xeon)."]}